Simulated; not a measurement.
{"formula": "Ni31Si12", "space_group": "P321", "property": "relaxed structure and ground state", "method": {"name": "PBE0", "program": "dft", "in_general": "The crystal is relaxed with density functional theory in a plane-wave PAW code, using PBE0, a hybrid functional with a quarter of exact exchange, with spin. DFT starts from a learned potential's guess (PET-MAD or PET-OMat) where that lies near the starting structure, and from the starting structure too where the guess goes far. A few collinear magnetic orders are tried wherever a moment survives, and the relaxation keeps the starting symmetry unless such an order lowers it. All this is at 0 K, for perfectly ordered crystals, without zero-point energy, spin–orbit coupling, a Hubbard U or long-range dispersion forces. Here r²SCAN relaxes each crystal first and searches its magnetic orders. PBE0 then relaxes it again on a coarser k-mesh, and its energy is corrected to the usual mesh by the change that r²SCAN shows between the two. In HSE06, where we tested it, that leaves an error of about 2 meV per atom in an insulator, and up to 20 in a metal. Where both functionals give a crystal no moments and a gap of over 0.15 eV, and r²SCAN shows that the coarser mesh displaces its structure, that is corrected in the same way.", "caveats": ["Elemental Ni's magnetic order and energy are in doubt, since its d orbitals have several states. In our tests in HSE06, a ferromagnet of lower symmetry lay 0.05 eV per atom below the cubic one that was compared."]}, "notes": ["PBE0 began from r²SCAN's result, and ran on a coarser k-mesh. Its energy is corrected to the usual mesh by the change that r²SCAN shows between the two, which in a metal leaves it uncertain by 5 to 20 meV per atom.", "Elemental Ni's magnetic order and energy are in doubt, since its d orbitals have several states. In our tests in HSE06, a ferromagnet of lower symmetry lay 0.05 eV per atom below the cubic one that was compared."], "structure": {"cell": {"a": 6.568, "c": 12.203}, "sites": [["Ni", "1a", 0, 0, 0], ["Ni", "2c", 0, 0, 0.4033], ["Ni", "2d", "1/3", "2/3", 0.062], ["Ni", "2d", "1/3", "2/3", 0.5749], ["Ni", "6g", 0.0401, 0.3592, 0.1936], ["Ni", "6g", 0.0412, 0.7032, 0.6973], ["Ni", "6g", 0.065, 0.6929, 0.9038], ["Ni", "6g", 0.084, 0.4154, 0.4056], ["Si", "2c", 0, 0, 0.2088], ["Si", "2d", "1/3", "2/3", 0.2752], ["Si", "2d", "1/3", "2/3", 0.7773], ["Si", "3e", 0.351, 0, 0], ["Si", "3f", 0.6809, 0, 0.5]], "relaxed_in": "PBE0", "starting_structure": "a measured one from the Crystallography Open Database", "before_relaxation": {"space_group": "P321", "cell": {"a": 6.671, "c": 12.288}, "sites": [["Ni", "1a", 0, 0, 0], ["Ni", "2c", 0, 0, 0.4049], ["Ni", "2d", "1/3", "2/3", 0.0667], ["Ni", "2d", "1/3", "2/3", 0.5717], ["Ni", "6g", 0.034, 0.358, 0.1935], ["Ni", "6g", 0.038, 0.702, 0.6983], ["Ni", "6g", 0.064, 0.691, 0.9046], ["Ni", "6g", 0.079, 0.413, 0.4036], ["Si", "2c", 0, 0, 0.213], ["Si", "2d", "1/3", "2/3", 0.274], ["Si", "2d", "1/3", "2/3", 0.775], ["Si", "3e", 0.349, 0, 0], ["Si", "3f", 0.682, 0, 0.5]]}}, "values": {"volume_Å3_per_atom": 10.6, "density_g_per_cm3": 7.86, "formation_energy_eV_per_atom": -0.468, "band_gap_eV": 0.0, "magnetic_order": "none"}, "measured": ["Measured at an unlisted temperature: a = 6.671 Å and c = 12.288 Å (Frank and Schubert, Acta Crystallographica B 27, 916, 1971; COD 2106046). The relaxed volume is 3.7% smaller. In the measured cell, the relaxed fractional coordinates put every atom within 0.06 Å of its measured place."], "notes_on_the_results": {"notes": ["Relaxed Ni₃₁Si₁₂: space group P321, 43 atoms in the primitive cell, 10.60 Å³ per atom, 7.86 g/cm³", "Neighbours: Ni1 has 5 Si (3 at 2.31 and 2 at 2.55 Å) and 6 Ni at 2.55 Å. Ni2 has 7 Ni (1 at 2.36, 3 at 2.43 and 3 at 2.50 Å) and 4 Si (1 at 2.37 and 3 at 2.41 Å). Ni3 has 4 Si (3 at 2.26 and 1 at 2.60 Å) and 9 Ni (3 at 2.53, 3 at 2.54 and 3 at 2.68 Å). Ni4 has 4 Si (3 at 2.42 and 1 at 2.47 Å) and 9 Ni (3 at 2.53, 3 at 2.54 and 3 at 2.64 Å). Ni5 has 4 Si at 2.21 to 2.40 Å and 8 Ni at 2.44 to 2.66 Å [anticuboctahedron]. Ni6 has 4 Si at 2.27 to 2.47 Å and 9 Ni at 2.43 to 2.78 Å. Ni7 has 4 Si at 2.28 to 2.65 Å and 8 Ni at 2.44 to 2.68 Å. Ni8 has 3 Si (1 at 2.26, 1 at 2.29 and 1 at 2.37 Å) and 10 Ni at 2.49 to 2.85 Å. Si1 has 11 Ni at 2.25 to 2.65 Å. Si2, Si3 and Si5 have 10 Ni at 2.21 to 2.60 Å. Si4 has 9 Ni at 2.26 to 2.38 Å. The shortest Si–Si distance is 3.44 Å.", "Formation energy: −0.468 eV per atom, from fcc Ni (space group Fm-3m, antiferromagnetic in the lowest state that our search found in PBE0, unlike the real metal) and Si (space group Fd-3m).", "Magnetism: no moments. No lower state with moments came from a search in r²SCAN, or from a start with high spins in PBE0.", "r²SCAN had relaxed the crystal to 10.65 Å³ per atom.", "Band gap (PBE0): none, so it is a metal."]}, "run_times": {"this_calculation": ["The learned potential PET-OMat, first guess at the structure, which DFT may not use (43 atoms): 7 s on 4 vCPUs (AMD EPYC).", "r²SCAN single point, 5 runs (43 atoms): from 20 s (81 k-points, light settings) to 70 s (81 k-points, spin-polarised, light settings) on 16 vCPUs, summing to 3.7 min.", "r²SCAN single point (43 atoms, 18 k-points): 20 s on 4 vCPUs (AMD EPYC).", "r²SCAN relaxation (43 atoms, 108 k-points, 5 steps): 49 s on 16 vCPUs (Intel Xeon).", "PBE0 single point, 3 runs (43 atoms, 18 k-points): from 5.5 min to 17 min (spin-polarised) on 32 vCPUs, summing to 36 min.", "PBE0 relaxation (43 atoms, 18 k-points, 5 steps): 11 min on 32 vCPUs (AMD EPYC).", "Together these used 27 vCPU-hours."]}}